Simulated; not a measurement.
{"formula": "La2CuSnS5", "space_group": "Cmc2_1", "property": "orbital make-up of the electronic states", "method": {"name": "r²SCAN, with Löwdin's projections of the states", "program": "our DFT code", "known_error": "In our tests on 61 crystals, our DFT code and VASP agreed within 0.05 eV on a centre and 1 point on a share nine times in ten, but another choice of orbitals often changes a share by 10 to 60% of itself, and typically moves a centre by 0.1 eV, or by 0.3 for an early metal's d and 0.7 for a metal's p."}, "notes": ["Our DFT code projects the states on free atoms' orbitals, made orthogonal by Löwdin's method, and our own script averages over energy, so counts and shares are approximate.", "A shell's centre is the mean energy of the middle 80% of its filled states, over all its element's atoms, and its marks are the means around their 10% and 90% points. Its count includes its share of the bonds, so a formally empty shell has one too.", "Energies are from the Fermi level, and states are counted down to −12 eV, or −17 for La 5d, Sn 5s, Sn 5p and S 3p. A shell may have gaps between its marks, so its centre is a mean and needn't be a level. Weight in a distant band can pull a mark far out, and the centre too.", "Densities of states are of both spins, and are converged to about 5%, except beside narrow peaks and in dips. Those at the Fermi level are averaged over about 0.1 eV, so beside a steep edge they take in its tail.", "The rest of the states lies in shells that aren't named, such as most elements' outer s, or in no orbital, as between the atoms. Most metals' empty p shells aren't projected on, so their neighbours' counts and shares take in part of that weight.", "The d shell of La is wide enough to take in part of the neighbours' states, so its weight in the filled states and at the Fermi level can be too high.", "The f shell of La is empty in the free atom, so its count is mixed in from other states, and its weight in the filled states and at the Fermi level depends much on the projection.", "These states are calculated without spin–orbit coupling, which would split Sn 5p.", "The remaining notes are on the crystal's structure and ground state.", "r²SCAN puts Cu's and Ag's filled d levels too high, so such a compound's gap is typically 0.6 to 1.1 eV too narrow, and can close."], "structure": {"cell": {"a": 3.988, "b": 16.749, "c": 11.839}, "sites": [["La", "4a", 0, 0.1137, 0], ["La", "4a", 0, 0.1214, 0.3832], ["Cu", "4a", 0, 0.4976, 0.7066], ["Sn", "4a", 0, 0.1907, 0.6847], ["S", "4a", 0, 0.0393, 0.6332], ["S", "4a", 0, 0.2911, 0.0279], ["S", "4a", 0, 0.3002, 0.3466], ["S", "4a", 0, 0.3551, 0.6878], ["S", "4a", 0, 0.4972, 0.4008]], "relaxed_in": "r²SCAN", "starting_structure": "a calculated one from the Alexandria database"}, "values": {"filled_shells": {"La 5d": {"electrons_per_atom": 1.8, "centre_eV": null, "lower_mark_eV": null, "upper_mark_eV": -1.4}, "La 4f": {"electrons_per_atom": 0.2, "centre_eV": -2.46, "lower_mark_eV": -4.3, "upper_mark_eV": -0.6}, "Cu 3d": {"electrons_per_atom": 9.7, "centre_eV": -2.28, "lower_mark_eV": -4.0, "upper_mark_eV": -1.0}, "Sn 5s": {"electrons_per_atom": 1.6, "centre_eV": -6.36, "lower_mark_eV": -11.3, "upper_mark_eV": -0.4}, "Sn 5p": {"electrons_per_atom": 1.7, "centre_eV": null, "lower_mark_eV": null, "upper_mark_eV": -2.5}, "S 3p": {"electrons_per_atom": 4.7, "centre_eV": -3.42, "lower_mark_eV": -5.4, "upper_mark_eV": -1.4}}, "states_at_the_fermi_level_per_eV_per_atom": 0.29, "mean_states_per_eV_per_atom_in_ranges_from_the_fermi_level": {"−1.5 to 0 eV": 0.43, "−0.3 to 0 eV": 0.24, "0 to 0.3 eV": 0.29, "0 to 1.5 eV": 0.14}, "shares_at_the_fermi_level_percent": {"S 3p": 46, "Sn 5s": 26, "La 5d": 9, "Cu 3d": 7, "La 4f": 4, "Sn 5p": 2, "the rest": 6}, "states_at_the_fermi_level_per_eV_per_atom_of_its_element": {"La 5d": 0.11, "La 4f": 0.053, "Cu 3d": 0.19, "Sn 5s": 0.66, "Sn 5p": 0.051, "S 3p": 0.24}}, "ground_state": {"method": "r²SCAN", "program": "our DFT code", "energy_above_hull_meV_per_atom": 80, "magnetic_order": "none"}, "notes_on_the_results": {"notes": ["Part of La 5d lies far down, among the s bands, which pull its lower mark down to −12.6 eV, and can pull its centre too, which comes out at −4.45 eV, so neither is given as a value.", "Part of Sn 5p lies far down, among the s bands, which pull its lower mark down to −13.3 eV, and can pull its centre too, which comes out at −5.89 eV, so neither is given as a value.", "Within 1.5 eV of the Fermi level the density of states, per eV and atom and averaged over about 0.1 eV, is highest (0.77) at −1.35 eV. Within 1.5 eV of the Fermi level it is lowest (0.007) at +0.65 eV."]}, "run_times": {"this_property": ["Our DFT code, r²SCAN single point with density of states (18 atoms, 243 k-points, 1,734-point k-mesh for the density of states): 3.3 min on 16 vCPUs (AMD EPYC)."]}}